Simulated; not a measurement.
{"formula": "ScAuGe", "space_group": "P6_3mc", "property": "phonon-limited electrical resistivity", "method": {"name": "An attempt at harmonic phonons and their coupling to the electrons by linear response in r²SCAN, without spin–orbit coupling, and then at the Boltzmann equation, whose result our own script scales to the converged plasma energy", "program": "dft"}, "notes": ["The DFT code relaxed the crystal again in r²SCAN, where its volume is the same. Linear response gave its harmonic phonons and their coupling to the electrons, on a mesh that stands for a supercell 13 Å wide. The electrons' smearing of 0.4 eV, with which the phonons were calculated, can hide a weak charge-density wave. For the sums over the Fermi surface, the phonons and their coupling were interpolated onto a much denser mesh.", "Spin–orbit coupling is left out, which may matter with Au."], "caution": "Some of these results are doubtful; see the notes after them.", "values": {"resistivity_300K_microohm_cm": null}, "structure": {"cell": {"a": 4.324, "c": 6.914}, "sites": [["Sc", "2a", 0, 0, 0], ["Au", "2b", "1/3", "2/3", 0.1949], ["Ge", "2b", "1/3", "2/3", 0.7979]], "relaxed_in": "r²SCAN", "starting_structure": "a measured one from the Crystallography Open Database"}, "ground_state": {"method": "r²SCAN", "program": "dft", "energy_above_hull_meV_per_atom": 0, "magnetic_order": "none"}, "notes_on_the_results": {"notes": ["No value is given. It is a semimetal or a poor metal, with a plasma energy of 1.1 eV in r²SCAN, whose few carriers depend too much on the functional and the mesh.", "The run's numbers follow all the same. They may be far off.", "By the Boltzmann equation, phonons give a perfect crystal 39.8 μΩ cm at 300 K, as the inverse of its mean conductivity. It is 30.5 in the plane of a and b, and 103 along c.", "Carriers, in r²SCAN: a plasma energy of 1.13 eV, 0.27 states per eV per atom at the Fermi level, and a root mean square speed of 0.18 × 10⁶ m/s. The plasma energy is a root mean square over directions. It is 1.26 in the plane of a and b, and 0.805 along c.", "Scattering: λ = 0.33, and λ_tr = 0.40 with each collision counted by how much it turns the current. Half of λ_tr comes from phonons under 10.1 meV. The lifetime, by Drude's formula, is 96.6 fs.", "In μΩ cm, the resistivity is 1207 λ_tr over the square of the plasma energy in eV, times 0.97 for how fully 300 K excites the phonons, and times 0.11 for the rest: the current favours the states that scatter least, and the bands change within kT of the Fermi level. With only the temperature and the phonons' excitation changed, as in Ziman's formula, it rises by 0.352% per K at 300 K, and falls to 7.52 μΩ cm at 77 K, where that formula errs high. Half of the resistivity at 77 K comes from phonons under 8.2 meV.", "The mean free path, weighted by the current, is 88.1 nm. A square wire 8 nm wide along the best of three directions at right angles would have 250 μΩ cm, if its walls scatter every electron diffusely. Wires in other directions may differ: in our two tests on cubic metals, they gave up to 7% more in NiAl, and about twice as much in ReO₃.", "By Drude's formula, the resistivity is scaled from the plasma energy on the Fermi surface's mesh to the converged one. The mean free path isn't scaled, and its change with the mesh isn't given. With an eighth of the points on the mesh for the Fermi surface, the resistivity comes out 10% lower, and changes by up to 11% along single directions, and the wire's differs by 1%. The density of states on the mesh for the Fermi surface is 38% above the converged one, so λ is probably about as much too high. The figure that is given for the states at the Fermi level is the converged one, and not the mesh's. The phonons' own mesh wasn't refined. At q = (0.5, 0, 0) and q = (0.5, 0, 0.5) in the reciprocal axes of the cell that is given, where a distortion would double the primitive cell, the phonons are merely interpolated, so an instability there could be missed."], "on_the_method": {"known_error": "In our tests it gave 0.35 to 1.6 times the measured resistivities of 37 compounds, and typically 0.85 times. Those runs had passed the checks that this one failed."}}, "run_times": {"this_property": ["r²SCAN single point, 2 runs (6 atoms): 6 s (108 k-points) and 15 s (1,008 k-points) on 4 vCPUs (AMD EPYC).", "r²SCAN relaxation (6 atoms, 486 k-points, 3 steps): 20 s on 4 vCPUs (AMD EPYC).", "r²SCAN DFPT electron–phonon coupling with its ground state, Boltzmann resistivity and Eliashberg equations (6 atoms, 486 k-points, 18-point q-mesh, 9,216-point fine k- and q-mesh): 10 min on 60 vCPUs (Intel Xeon).", "Together these used 10 vCPU-hours."]}}